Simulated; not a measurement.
{"formula": "Sr2Mn3Sb2O2", "space_group": "I4/mmm", "property": "magnetic moments under pressure", "method": {"name": "r²SCAN, from cells of slightly less and more volume with the shape and atoms relaxed, at 0 K", "program": "dft", "known_error": "In our tests of r²SCAN on three strongly magnetic metals, the net moment's fall with pressure was within 12% of the measured one in two of them, but three times too small in YFe₂, and in 29 crystals whose d ln m/d ln V was 1 or more, another meta-GGA found no magnetic order in half, and typically differed by a factor of two in the rest."}, "notes": ["r²SCAN can give V, Cr or Mn moments that are too large, or that the real metal lacks, and may then make it far too soft. In one test, on ten metals in which a third or more of the atoms were of those elements and had at least 1 μB, three bulk moduli were 24 to 43% below the measured ones, and the rest within 18%.", "The values leave out spin–orbit coupling.", "The remaining notes are on the crystal's structure and ground state.", "r²SCAN can give a metal moments that are too large, or that the real one lacks, and can choose the wrong order.", "r²SCAN's large moments on Mn made several metals' volumes over 5% too large in our tests."], "caution": "The crystal's structure or ground state is in some doubt; see the notes after the results.", "values": {"log_moment_slope_with_log_volume": 0.29, "hydrostatic_bulk_modulus_GPa": 59.6}, "structure": {"cell": {"a": 4.228, "c": 20.055}, "sites": [["Sr", "4e", 0, 0, 0.4199], ["Mn", "2a", 0, 0, 0], ["Mn", "4d", 0, 0.5, 0.25], ["Sb", "4e", 0, 0, 0.1648], ["O", "4c", 0, 0.5, 0]], "relaxed_in": "r²SCAN", "starting_structure": "a calculated one from the Materials Project"}, "ground_state": {"method": "r²SCAN", "program": "dft", "energy_above_hull_meV_per_atom": 0, "magnetic_order": "antiferromagnetic"}, "notes_on_the_results": {"notes": ["With 2% less and more volume (steps of 0.02 in ln V), and the shape and atoms relaxed, in the same magnetic order, the pressure changes by +1.20 and −1.19 GPa, which is a bulk modulus of 59.6 GPa. Each 1% of volume changes a by 0.23% and c by 0.52%.", "The integral of the spin density's size, which is 1.52 μB per atom, changes by −0.66% when squeezed and by +0.49% when stretched, so d ln m/d ln V is 0.29.", "The remaining notes are on the crystal's structure and ground state.", "In its magnetic order, a distortion strains the crystal by up to 0.3% and shifts atoms by up to 0.01 Å, which is averaged out in the structure that is given."]}, "run_times": {"this_property": ["r²SCAN relaxation in a fixed cell, 8 runs (18 atoms, 252 k-points, spin-polarised): from 2.3 min (4 steps) to 4.3 min (5 steps) on 16 vCPUs, summing to 25 min."]}}